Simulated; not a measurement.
{"formula": "Ca2US4", "space_group": "Pbam", "property": "refractive index and optical absorption", "method": {"name": "r²SCAN by independent particles, moved to HSE06's gap, without excitons, local fields, phonons or spin–orbit coupling", "program": "dft", "known_error": "In our test on PbTe, whose gap spin–orbit coupling nearly closes, this method falsely made it a solar cell of 28% efficiency."}, "notes": ["Spin–orbit coupling, which is left out, splits a partly filled f shell, and may change the gap and this spectrum markedly.", "The onsets share the error of HSE06's gap. We have no test on such magnets, and in our tests on four magnetic dioxides of actinides HSE06 missed the measured gap by 0.3 eV on average.", "Coordinates of k are in the reciprocal axes of the conventional cell.", "The remaining notes are on the crystal's structure and ground state.", "A partly filled 5f shell has several states in r²SCAN, and a calculation can end in one that is up to 0.1 eV per atom above the lowest, with another gap and another ranking of the magnetic orders.", "The ground state's moments on uranium are the spins alone, without the orbital moments that spin–orbit coupling brings. The real moments on uranium, and their order, may be quite different, or they may vanish.", "r²SCAN puts the filled 5f levels of uranium too high and the empty ones too low, so the real gap may be much wider than r²SCAN's.", "With spin–orbit coupling a gap in r²SCAN is usually too narrow, so it needn't be nearer the real one than the gap without.", "r²SCAN can choose the wrong magnetic order, or give one to a crystal that really has none."], "caution": "Some of these results are doubtful; see the notes after them.", "values": {"refractive_index_at_long_wavelengths": 2.24, "electronic_permittivity": 5.03, "refractive_index_at_589_nm": 2.35, "refractive_index_at_589_nm_by_polarisation": {"along a": 2.3, "along b": 2.31, "along c": 2.44}, "birefringence_at_long_wavelengths": 0.087, "birefringence_at_589_nm": 0.147, "abbe_number": null, "onset_of_direct_absorption_at_1_per_μm_eV": 2.7, "onset_above_band_gap_eV": 0.27, "onset_of_direct_absorption_at_10_per_μm_eV": 3.37, "direct_absorption_at_589_nm_per_μm": 0, "efficiency_of_an_ideal_solar_cell_0.5_μm_thick_by_direct_absorption_percent": 8.1}, "structure": {"cell": {"a": 7.032, "b": 11.898, "c": 4.107}, "sites": [["Ca", "4g", 0.084, 0.3171, 0], ["U", "2b", 0, 0, 0.5], ["S", "4g", 0.2471, 0.0433, 0], ["S", "4h", 0.1358, 0.7907, 0.5]], "relaxed_in": "r²SCAN", "starting_structure": "a calculated one from the Alexandria database"}, "ground_state": {"method": "r²SCAN", "program": "dft", "energy_above_hull_meV_per_atom": 27, "magnetic_order": "ferromagnetic", "kind_of_order_is_decided_in_this_method": false}, "notes_on_the_results": {"notes": ["Spin–orbit coupling takes much of r²SCAN's gap, so this spectrum, which lacks it, may be far from the real one.", "Every transition is moved up by 1.78 eV, which makes the least direct gap 2.56 eV, as in HSE06. The band gap in HSE06 is 2.43 eV, and without phonons nothing is absorbed between the two.", "The transition across r²SCAN's least direct gap, at the zone-boundary point k = (0, 0, 0.5), is forbidden or nearly so: its Kane energy 2|p|²/m is under 0.01 eV. The first transition at that point whose mean Kane energy is 1 eV or more lies 2.47 eV higher.", "The polarisations' onsets lie close together: their spread, from where one reaches 1 per μm to where all do, is 0.05 eV.", "Up to 10 eV, the mean ε₂, smoothed by 0.1 eV, has peaks of 0.89 at 3.0 eV, 2.1 at 3.4 eV and 6.9 at 8.5 eV.", "The mean index rises by 0.1235 from 656 to 486 nm, for an Abbe number of 10.9, which doesn't count, since the crystal absorbs at or near those wavelengths.", "Sunlight (AM1.5G) offers 7.1 mA/cm² above the band gap of 2.43 eV, of which a film 500 nm thick on a mirror, with no reflection at its front, absorbs 4.1 by direct transitions. With only the radiative loss of a perfect absorber with that gap, a film's efficiency would be 8.1%. That is as uncertain as the absorption near the edge.", "The shift exceeds the gap that it corrects, so the strength of the absorption near the edge is uncertain. Where that absorption is strong, the index is uncertain too, even at long wavelengths. In a magnet one shift for all transitions is crude, and those within an ion's own shell, which colour many such crystals, are missing. With uranium, spin–orbit coupling could lower the edge by anything from almost nothing to about 1.2 eV, and no value from this spectrum is corrected for that. If p, d or f levels of uranium form a band edge, spin–orbit coupling mixes them, which can brighten a weak or forbidden transition, though not one that parity forbids. r²SCAN misplaces the f levels of uranium, so the transitions from or to them are unreliable.", "The remaining notes are on the crystal's structure and ground state.", "The magnetic order is undecided, since the lowest states are too close to rank with confidence.", "The gap depends on the order: in r²SCAN and on the same k-points, another state, with opposed spins and no net moment, has a gap that is 0.08 eV wider."]}, "run_times": {"this_property": ["HSE06 single point with band energies, 2 runs (14 atoms, 30 k-points, bands at 8 k-points, spin-polarised): 6.7 to 35 min each on 16 vCPUs (Intel Xeon).", "PBEsol+U single point, 3 runs (14 atoms, 8 k-points, spin-polarised): 26 to 74 s each on 4 vCPUs (Intel Xeon), summing to 2.5 min.", "PBEsol+U search for the lowest filling of the orbitals (14 atoms, 8 k-points, spin-polarised, light settings): 3.4 min on 4 vCPUs (Intel Xeon).", "r²SCAN single point with independent-particle optics, 2 runs (14 atoms, 112 k-points, spin-polarised): 94 s (1 k-point for the optics, 66 empty bands) and 9.2 min (107 empty bands, k·p interpolation between the k-points) on 16 vCPUs (Intel Xeon).", "Together these used 14 vCPU-hours."]}}